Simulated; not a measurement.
{"formula": "La3Ni3Si", "space_group": "C2/m", "property": "optical response and colour of a metal", "method": {"name": "r²SCAN", "program": "dft", "known_error": "In our tests on 21 metals, its reflectance near 633 nm missed the measured one by 4 percentage points in the median, but by 19 to 28 in copper, TiN and AuAl₂, and in an earlier test by 38 in VN."}, "notes": ["The spectrum is that of independent particles, without local fields or spin–orbit coupling. The free electrons' damping isn't calculated, but taken as 0.1 eV. The transitions between bands are smeared by 0.1 eV, and their lifetimes, which would smooth peaks and dips, are left out.", "A reflectance is a flat surface's at normal incidence, and the colour is that of its mirror reflection in daylight. They and ε are means over polarisations. The film is free-standing and has that mean ε, and the sunlight is AM1.5G. The sphere is far smaller than the wavelength, and a value for a range is a mean over photon energy.", "r²SCAN misplaces the f levels of La, so the transitions from or to them are unreliable.", "The lowest plasmon is taken as the first energy at which ε₁ rises through zero with an ε₂ under 2, or under 5 if that zero is sharp. The strongest peak of energy loss can lie far higher. Over 8 eV ε₁ often grazes zero, so the plasmon can be many eV wide, and another zero could have counted. Its energy hasn't been tested against measurement."], "structure": {"cell": {"a": 11.354, "b": 3.981, "c": 14.548, "beta": 110.71}, "sites": [["La", "4i", 0.0261, 0, 0.3855], ["La", "4i", 0.0941, 0, 0.9212], ["La", "4i", 0.2387, 0, 0.2242], ["Ni", "4i", 0.2989, 0, 0.4672], ["Ni", "4i", 0.3991, 0, 0.9251], ["Ni", "4i", 0.4456, 0, 0.7603], ["Si", "4i", 0.2542, 0, 0.6114]], "relaxed_in": "r²SCAN", "starting_structure": "a calculated one from the Alexandria database"}, "values": {"unscreened_plasma_energy_of_free_electrons_eV": 2.62, "least_unscreened_plasma_energy_over_polarisations_eV": 1.77, "polarisation_of_plasmon_and_onset": "in the direction in which the crystal conducts best", "lowest_plasmon_eV": 12.74, "interband_onset_eV": null, "reflectance_percent": {"450 nm": 52, "550 nm": 53, "633 nm": 57, "650 nm": 57}, "permittivity_at_633_nm": {"ε1": -3.3, "ε2": 19}, "interband_ε2": {"0.5 eV": 75, "0.75 eV": 48, "1 eV": 38, "1.25 eV": 28, "1.5 eV": 24, "2 eV": 18, "3 eV": 12, "5 eV": 6.3}, "plasmonic_quality_−ε1/ε2_at_633_nm": 0.18, "colour_CIELAB": {"L*": 79, "a*": 0, "b*": 1, "C*": 1}, "sunlight_absorbed_by_an_opaque_piece_percent": 41, "daylight_through_a_10_nm_film_percent": 25, "width_of_hyperbolic_range_eV": 0.0, "absorption_of_a_small_sphere_in_water_um2_per_um3": {"400 to 700 nm": 17, "700 to 1350 nm": 5.4}, "mean_interband_ε2_from_800_to_2500_nm": 39}, "ground_state": {"method": "r²SCAN", "program": "dft", "energy_above_hull_meV_per_atom": 44, "magnetic_order": "none"}, "notes_on_the_results": {"notes": ["The free electrons' plasma energy is 2.62 eV (3.0 along b, 2.9 nearly perpendicular to the ab plane and 1.8 at 4° from a). The plasmon is given for light polarised in the direction in which the crystal conducts best. That polarisation's ε₁ first rises through zero at 0.72 eV, but with an ε₂ of 53 that is too damped to count as a plasmon. The lowest zero that is sharp, or has little loss, is the plasmon at 12.74 eV.", "For light polarised in the direction in which the crystal conducts best, the ε₂ of the transitions between bands is already over 1 at 0.3 eV, the lowest energy that is looked at, so no onset is given. A clear window, in which it stays under 1 just above the plasmon, is looked for only where the plasmon lies under 5 eV.", "At 633 nm, by axis, ε is −5.8 + 18i nearly perpendicular to the ab plane, −4.8 + 19i along b and 0.69 + 19i at 5° from a. Depending on the polarisation, the reflectance runs from 52 to 59%, a contrast of 7 points.", "The absorption of a small sphere of it in water has no strong, clear peak between 0.5 and 5 eV, but rises to 82 μm² per μm³ by 5 eV. The sphere's plasmon needs ε₁ near −3.5 and a small ε₂.", "From 1.60 eV to 2.31 eV, ε₁ is negative for one polarisation and positive for another, and that is the widest of several such stretches. But to count as hyperbolic it has to be larger in size than ε₂ in both, and no such range is 0.05 eV wide. Within that stretch it comes nearest at 1.76 eV, where ε is −6.2 + 22i perpendicular to the ab plane and 1.5 + 20i along a."]}, "run_times": {"this_property": ["r²SCAN single point with independent-particle optics (14 atoms, 216 k-points, 108-point k-mesh for the optics, 283 bands, k·p interpolation between the k-points): 1.7 min on 16 vCPUs (AMD EPYC)."]}}